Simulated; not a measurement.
{"property": "binding energies and charge levels of a defect pair", "host": "wurtzite GaN", "formula": "GaN", "space_group": "P6_3mc", "defect": "Mn on a site of Ga next to an interstitial Li", "symbol": "Mn_Ga–Li_i", "method": "The defects' values and the gaps are calculated by DFT, and not measured. The main ones are the hybrid HSE06's, with r²SCAN's beside them where those were obtained. The program is the DFT code, a plane-wave PAW code, at 420 eV, with one mean-value k-point in each supercell. In every functional the cell is held at r²SCAN's lattice, and the host's sites and the distances between them are r²SCAN's. At each charge r²SCAN relaxed many starts in the small cell (sites, bonds made or broken, spins and random moves), and the best of those in the main cell. HSE06 then relaxed the best few at the charges that might be stable, with further starts where a carrier might settle on one atom. Charged cells have Kumagai and Oba's correction (Phys. Rev. B 89, 195205), by our own code, with the static permittivity. Band edges are the perfect crystal's in the same functional, a hybrid's from a coarse mesh plus r²SCAN's change to a fine one, and they aren't shifted to the measured gap. As a check of the size, r²SCAN's lowest structures were relaxed again in the large cell. There is no spin–orbit coupling, dispersion term or vibrational energy. Each run's spin is collinear and fixed. Open shells with no net spin were tried only on dangling bonds in a covalent crystal, or where some moments had turned over by themselves. Holes on separate anions were mostly tried only with parallel spins, so their net spin is undecided.", "known_error": "Against 60 measured levels of pairs, most of them in Si and none a deep one in an oxide, this method's HSE06 missed by 0.09 eV on average and by at most 0.42, so close levels or spins may be in the wrong order, and 14 of the 60 came out metastable or at or beyond a band's edge. Against 18 measured binding energies HSE06 missed by 0.21 eV on average and by at most 0.74, nearly always binding too strongly. Other functionals' values weren't checked against measurements. Levels in wide-gap oxides and nitrides are probably less sure, since they move with the share of exact exchange. The large cell moved about 95% of r²SCAN's levels and bindings by 0.09 eV or less, though it tends to move a layered host's further. Searching 61 defects again, with three times the random moves, found a lower state in HSE06 for 5 of them, by 0.2 to 0.5 eV, and at 7 of 183 stable charges.", "definitions": "The two parts are nearest neighbours of their kinds of site, and an interstitial lies beside its partner or on an atom beside it. A binding energy is the separate parts' energy less the pair's, so it's positive where they attract. At a fixed charge the parts share it in the cheapest way that their counted states allow, which may leave a hole (h⁺) or an electron (e⁻) to the crystal. At a given Fermi level each has its own stable charge, and electrons come and go at that level. A neutral defect is the lowest of its neutral state and its charged ones with their carriers given to the crystal, at the band's edge or self-trapped. Each charge has the lowest sites, shape and spin that were found for it, so a level may join states on unlike sites. Levels are thermodynamic. Stable charges, structures and unlabelled values are HSE06's. A level at or just beyond an edge is of a localised state, and may lie inside the real gap, above all where HSE06's is too narrow. Another functional's values are for the same charges, from its own valence band, and may lie outside its own gap. They're left out where no such state was obtained in it, or its lowest isn't counted. A state isn't counted if a carrier has over 30% of its weight spread on the far half of the atoms, so shallow, hydrogen-like levels are missing, and such a donor or acceptor shows as charged across the gap. Nor is one in which the host breaks down at an extreme charge, by joining its anions with more holes than the parts bring or by further atoms leaving their sites, though most that have a milder charge's shape do count, as do most pairs with v_O at +2. Such states weren't searched in full. A state's energy is its cell's less the perfect cell's, with its electrons exchanged at the valence band's top and no reservoir for its atoms. Its nearest atoms are in Å from its middle. An atom's moment is the spin in its share of the cell, which can be a neighbour's dangling bond's. A small v is a vacancy.", "notes_with_values_in_HSE06_unless_they_name_another_method": [], "band_gap_eV": {"HSE06": 3.2, "r2SCAN": 2.35}, "binding_energies": {"at_fixed_charge": [{"reaction": "Mn_Ga(+1) + Li_i(+1) → Mn_Ga–Li_i(+2)", "binding_eV": {"HSE06": -0.26, "r2SCAN": -0.28, "r2SCAN_in_the_large_cell": -0.26}}, {"reaction": "Mn_Ga(0) + Li_i(+1) → Mn_Ga–Li_i(+1)", "binding_eV": {"HSE06": 0.14, "r2SCAN": 0.15, "r2SCAN_in_the_large_cell": 0.16}}, {"reaction": "Mn_Ga(-1) + Li_i(+1) → Mn_Ga–Li_i(0)", "binding_eV": {"HSE06": 0.64, "r2SCAN": 0.65, "r2SCAN_in_the_large_cell": 0.64}}], "by_fermi_level_in_HSE06": [{"fermi_level": "the valence band's top", "reaction": "Mn_Ga(+2) + Li_i(+1) + e⁻ → Mn_Ga–Li_i(+2)", "binding_eV": {"HSE06": -0.7}}, {"fermi_level": "mid-gap", "reaction": "Mn_Ga(0) + Li_i(+1) + e⁻ → Mn_Ga–Li_i(0)", "binding_eV": {"HSE06": 0.64}}, {"fermi_level": "the conduction band's bottom", "reaction": "Mn_Ga(-1) + Li_i(+1) → Mn_Ga–Li_i(0)", "binding_eV": {"HSE06": 0.64}}], "between_neutral_defects_in_HSE06": {"binding_eV": {"HSE06": 2.24}, "with_their_carriers_in_the_crystal": ["Li_i(+1)"]}}, "stable_charges_in_HSE06": [2, 1, 0], "charge_transition_levels": [{"transition": "(+2/+1)", "above_valence_band_eV": {"HSE06": 0.46, "r2SCAN": 0.38, "r2SCAN_in_the_large_cell": 0.38}, "below_conduction_band_in_HSE06_eV": 2.74}, {"transition": "(+1/0)", "above_valence_band_eV": {"HSE06": 1.09, "r2SCAN": 0.93, "r2SCAN_in_the_large_cell": 0.93}, "below_conduction_band_in_HSE06_eV": 2.1}], "parts_alone": {"Mn_Ga": {"stable_charges_in_HSE06": [2, 1, 0, -1], "charge_transition_levels": [{"transition": "(+2/+1)", "above_valence_band_eV": {"HSE06": 0.44, "r2SCAN": 0.38, "r2SCAN_in_the_large_cell": 0.4}, "below_conduction_band_in_HSE06_eV": 2.76}, {"transition": "(+1/0)", "above_valence_band_eV": {"HSE06": 0.86, "r2SCAN": 0.81, "r2SCAN_in_the_large_cell": 0.8}, "below_conduction_band_in_HSE06_eV": 2.34}, {"transition": "(0/-1)", "above_valence_band_eV": {"HSE06": 1.6, "r2SCAN": 1.42, "r2SCAN_in_the_large_cell": 1.41}, "below_conduction_band_in_HSE06_eV": 1.6}]}, "Li_i": {"stable_charges_in_HSE06": [1], "charge_transition_levels": []}}, "states": [{"method": "HSE06", "charge": 3, "stable_for_fermi_levels_eV": null, "net_spin_μB": 2, "structure": "One Mn lies on a 4-fold site of Ga, with 4 N at 1.80 to 1.82 Å. One Li lies between the sites, with 3 N at 1.95 to 2.05 Å and 6 Ga at 2.33 to 2.43 Å. Those two atoms are 3.87 Å apart. Its largest moments, in μB, are 2.19 on Mn.", "energy_eV": {"HSE06": -319.517}, "of_which_Kumagai_Oba_correction_eV": 1.566}, {"method": "HSE06", "charge": 2, "stable_for_fermi_levels_eV": [0.0, 0.46], "net_spin_μB": 3, "structure": "One Mn lies on a 4-fold site of Ga, with 4 N at 1.87 to 1.99 Å. One Li lies between the sites, with 3 N at 1.94 to 1.95 Å and 6 Ga at 2.31 to 2.40 Å. Those two atoms are 3.93 Å apart. Its largest moments, in μB, are 3.10 on Mn.", "energy_eV": {"HSE06": -319.577}, "of_which_Kumagai_Oba_correction_eV": 0.736, "nearest_atoms": ["Mn -1.60 0.92 0.69", "Li 1.60 -0.92 -0.69", "N -3.15 0.07 0.11", "N -1.65 2.70 0.11", "N -1.62 0.94 2.56", "N 3.14 -0.01 0.04", "N 1.58 -2.72 0.04", "N 0.03 -0.03 0.04", "Ga 1.58 -2.85 -1.97", "Ga 3.25 0.06 -1.96", "Ga -0.08 0.05 -1.97", "Ga 3.23 -1.87 0.76", "Ga -0.07 -1.89 0.76", "Ga 1.59 1.00 0.76", "N 3.15 -1.82 -2.51", "N 0.00 -1.83 -2.51", "N 1.58 0.91 -2.51"], "next_state_found": {"method": "HSE06", "higher_by_eV": {"HSE06": 0.11}, "net_spin_μB": 3, "structure": "One Li lies between the sites, with 5 N at 1.94 to 2.50 Å, 5 Ga at 2.31 to 2.42 Å and 1 Mn at 2.33 Å. One Mn lies on a 4-fold site of Ga, with 4 N at 1.87 to 1.93 Å and 1 Li at 2.33 Å. Those two atoms are 2.33 Å apart. Its largest moments, in μB, are 3.04 on Mn."}}, {"method": "HSE06", "charge": 1, "stable_for_fermi_levels_eV": [0.46, 1.09], "net_spin_μB": 4, "structure": "One Li lies between the sites, with 4 N at 1.93 to 2.51 Å, 5 Ga at 2.33 to 2.44 Å and 1 Mn at 2.35 Å. One Mn lies on a 4-fold site of Ga, with 4 N at 1.90 to 2.13 Å and 1 Li at 2.35 Å. Those two atoms are 2.35 Å apart. Its largest moments, in μB, are 3.76 on Mn.", "energy_eV": {"HSE06": -319.116}, "of_which_Kumagai_Oba_correction_eV": 0.217, "nearest_atoms": ["Li 0.84 -0.45 0.68", "Mn -0.84 0.45 -0.68", "N -2.37 1.47 -1.17", "N -0.62 -1.41 -1.12", "N -0.69 0.42 1.45", "N 0.89 -2.27 1.43", "N 2.44 0.43 1.42", "N 0.88 1.33 -1.15", "Ga 2.56 0.49 -0.58", "Ga 0.94 -2.43 -0.56", "Ga 0.87 1.43 2.14", "Ga -0.76 -1.42 2.16", "Ga 2.54 -1.42 2.14", "N 2.49 -1.39 -1.13"], "next_state_found": {"method": "HSE06", "higher_by_eV": {"HSE06": 0.03}, "net_spin_μB": 4, "structure": "One Mn lies on a 4-fold site of Ga, with 4 N at 1.92 to 2.06 Å. One Li lies between the sites, with 3 N at 1.91 to 1.94 Å and 6 Ga at 2.31 to 2.40 Å. Those two atoms are 3.98 Å apart. Its largest moments, in μB, are 3.79 on Mn."}}, {"method": "HSE06", "charge": 0, "stable_for_fermi_levels_eV": [1.09, 3.2], "net_spin_μB": 5, "structure": "One Li lies between the sites, with 3 N at 1.94 to 1.99 Å, 1 Mn at 2.31 Å and 5 Ga at 2.33 to 2.45 Å. One Mn lies on a 4-fold site of Ga, with 4 N at 1.99 to 2.15 Å and 1 Li at 2.31 Å. Those two atoms are 2.31 Å apart. Its largest moments, in μB, are 4.50 on Mn.", "energy_eV": {"HSE06": -318.021}, "of_which_Kumagai_Oba_correction_eV": 0, "nearest_atoms": ["Li 0.84 -0.48 0.63", "Mn -0.84 0.48 -0.63", "N -0.66 0.38 1.51", "N -2.48 1.43 -1.24", "N 2.45 0.39 1.41", "N 0.89 -2.32 1.41", "N -0.67 -1.52 -1.17", "N 0.99 1.34 -1.17", "Ga 0.89 -2.46 -0.60", "Ga 2.58 0.46 -0.60", "Ga -0.76 -1.46 2.14", "Ga 0.88 1.39 2.14", "Ga 2.53 -1.46 2.11", "N 2.48 -1.43 -1.15"], "next_state_found": {"method": "HSE06", "higher_by_eV": {"HSE06": 0.04}, "net_spin_μB": 5, "structure": "One Li lies between the sites, with 3 N at 1.92 to 1.96 Å, 5 Ga at 2.33 to 2.38 Å and 1 Mn at 2.37 Å. One Mn lies on a 4-fold site of Ga, with 4 N at 2.02 to 2.14 Å and 1 Li at 2.37 Å. Those two atoms are 2.37 Å apart. Its largest moments, in μB, are 4.51 on Mn."}}], "search": {"charges_tried": [-1, 0, 1, 2, 3, 4, 5], "r2SCAN_relaxations_in_the_small_cell": 447, "r2SCAN_relaxations_in_the_main_cell": 56, "HSE06_relaxations": 15}, "host_crystal": {"lattice": "relaxed in r²SCAN", "primitive_cell_Å": ["3.1830 0.0000 0.0000", "-1.5915 2.7566 0.0000", "0.0000 0.0000 5.1833"], "atoms_Å": ["Ga 0.0000 1.8377 0.0001", "Ga 1.5915 0.9189 2.5917", "N 0.0000 1.8377 1.9530", "N 1.5915 0.9189 4.5447"], "static_permittivity_in_r2SCAN_xx_yy_zz": [9.6, 9.6, 10.6], "supercells": {"small": {"atoms": 72, "nearest_image_Å": 9.9}, "main": {"atoms": 156, "nearest_image_Å": 12.6, "matrix": [[3, -1, 1], [-2, -3, 2], [1, -2, -2]], "k_point": [0.23, 0.27, 0.25]}, "large": {"atoms": 312, "nearest_image_Å": 16.4}}}, "run_times": ["search of many r²SCAN relaxations, four at a time, in the small cell, 10 runs (72 to 73 atoms): 943 to 2,735 s each on 16 vCPUs (AMD EPYC, Intel Xeon).", "r²SCAN relaxation, in the main cell, 57 runs: 49 to 529 s each on 8 vCPUs (AMD EPYC, Intel Xeon).", "HSE06 band edges, in the primitive cell (4 atoms): 11 s on 32 vCPUs (AMD EPYC).", "r²SCAN band edges, in the primitive cell, 2 runs (4 atoms): 6 to 9 s each on 32 vCPUs (AMD EPYC).", "HSE06 relaxation, in the main cell, 16 runs: 6 to 26 s each on one H100.", "r²SCAN relaxation, in the large cell: 58 s on 32 vCPUs (AMD EPYC).", "r²SCAN relaxation, in the large cell, 4 runs: 9 to 12 s each on one H100."]}